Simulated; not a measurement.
{"formula": "MgIn", "space_group": "Pmma", "property": "orbital make-up of the electronic states", "method": {"name": "r²SCAN, with Löwdin's projections of the states", "program": "our DFT code", "known_error": "In our tests on 61 crystals, our DFT code and VASP agreed within 0.05 eV on a centre and 1 point on a share nine times in ten, but another choice of orbitals often changes a share by 10 to 60% of itself, and typically moves a centre by 0.1 eV, or by 0.3 for an early metal's d and 0.7 for a metal's p."}, "notes": ["Our DFT code projects the states on free atoms' orbitals, made orthogonal by Löwdin's method, and our own script averages over energy, so counts and shares are approximate.", "A shell's centre is the mean energy of the middle 80% of its filled states, over all its element's atoms, and its marks are the means around their 10% and 90% points. Its count includes its share of the bonds, so a formally empty shell has one too.", "Energies are from the Fermi level, and states are counted down to −17 eV. A shell may have gaps between its marks, so its centre is a mean and needn't be a level. Weight in a distant band can pull a mark far out, and the centre too.", "Densities of states are of both spins, and are converged to about 5%, except beside narrow peaks and in dips. Those at the Fermi level are averaged over about 0.1 eV, so beside a steep edge they take in its tail.", "The rest of the states lies in shells that aren't named, such as most elements' outer s, or in no orbital, as between the atoms. Most metals' empty p shells aren't projected on, so their neighbours' counts and shares take in part of that weight.", "These states are calculated without spin–orbit coupling, which would split In 5p."], "caution": "The crystal's structure or ground state is in some doubt; see the notes after the results.", "values": {"filled_shells": {"In 5s": {"electrons_per_atom": 1.5, "centre_eV": -5.38, "lower_mark_eV": -8.4, "upper_mark_eV": -1.2}, "In 5p": {"electrons_per_atom": 2.7, "centre_eV": -3.07, "lower_mark_eV": -6.8, "upper_mark_eV": -0.6}}, "states_at_the_fermi_level_per_eV_per_atom": 0.32, "mean_states_per_eV_per_atom_in_ranges_from_the_fermi_level": {"−1.5 to 0 eV": 0.35, "−0.3 to 0 eV": 0.32, "0 to 0.3 eV": 0.37, "0 to 1.5 eV": 0.42}, "shares_at_the_fermi_level_percent": {"In 5p": 57, "In 5s": 17, "the rest": 26}, "states_at_the_fermi_level_per_eV_per_atom_of_its_element": {"In 5s": 0.11, "In 5p": 0.37}}, "structure": {"cell": {"a": 5.268, "b": 3.264, "c": 5.312}, "sites": [["Mg", "2e", 0.25, 0, 0.184], ["In", "2f", 0.25, 0.5, 0.6872]], "relaxed_in": "r²SCAN", "starting_structure": "a calculated one from the Materials Project"}, "ground_state": {"method": "r²SCAN", "program": "our DFT code", "energy_above_hull_meV_per_atom": 21, "magnetic_order": "none"}, "notes_on_the_results": {"notes": ["Within 1.5 eV of the Fermi level the density of states, per eV and atom and averaged over about 0.1 eV, is highest (0.49) at +1.35 eV. Within 1.5 eV of the Fermi level it is lowest (0.31) at the lower end of that range.", "The remaining notes are on the crystal's structure and ground state.", "The crystal lies 21 meV per atom above another structure of this formula, a measured one (COD 1538230) in space group P4/mmm."]}, "run_times": {"this_property": ["Our DFT code, r²SCAN single point with density of states (4 atoms, 539 k-points, 3,380-point k-mesh for the density of states): 35 s on 4 vCPUs (Intel Xeon)."]}}